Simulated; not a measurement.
{"formula": "Ta4ZnSi", "space_group": "I422", "property": "orbital make-up of the electronic states", "method": {"name": "r²SCAN, with Löwdin's projections of the states", "program": "our DFT code", "known_error": "In our tests on 61 crystals, our DFT code and VASP agreed within 0.05 eV on a centre and 1 point on a share nine times in ten, but another choice of orbitals often changes a share by 10 to 60% of itself, and typically moves a centre by 0.1 eV, or by 0.3 for an early metal's d and 0.7 for a metal's p."}, "notes": ["Our DFT code projects the states on free atoms' orbitals, made orthogonal by Löwdin's method, and our own script averages over energy, so counts and shares are approximate.", "A shell's centre is the mean energy of the middle 80% of its filled states, over all its element's atoms, and its marks are the means around their 10% and 90% points. Its count includes its share of the bonds, so a formally empty shell has one too.", "In our tests against measurement (in arXiv:1505.05245 and arXiv:2007.11150), r²SCAN put the d states of Zn and Cd 1.6 to 3.2 eV too high.", "Energies are from the Fermi level, and states are counted down to −17 eV. A shell may have gaps between its marks, so its centre is a mean and needn't be a level. Weight in a distant band can pull a mark far out, and the centre too.", "Densities of states are of both spins, and are converged to about 5%, except beside narrow peaks and in dips. Those at the Fermi level are averaged over about 0.1 eV, so beside a steep edge they take in its tail.", "The rest of the states lies in shells that aren't named, such as most elements' outer s, or in no orbital, as between the atoms. Most metals' empty p shells aren't projected on, so their neighbours' counts and shares take in part of that weight.", "These states are calculated without spin–orbit coupling, which would split Ta 5d."], "structure": {"cell": {"a": 6.225, "c": 5.028}, "sites": [["Ta", "8j", 0.1587, 0.6587, 0.25], ["Zn", "2a", 0, 0, 0], ["Si", "2b", 0, 0, 0.5]], "relaxed_in": "r²SCAN", "starting_structure": "a guess, made by putting other elements into another crystal's structure, and relaxing or resizing it with learned potentials"}, "values": {"filled_shells": {"Ta 5d": {"electrons_per_atom": 4.1, "centre_eV": -2.26, "lower_mark_eV": -5.4, "upper_mark_eV": -0.7}, "Zn 3d": {"electrons_per_atom": 9.9, "centre_eV": -7.83, "lower_mark_eV": -8.0, "upper_mark_eV": -7.4}, "Si 3p": {"electrons_per_atom": 3.1, "centre_eV": -4.16, "lower_mark_eV": -7.1, "upper_mark_eV": -1.8}}, "states_at_the_fermi_level_per_eV_per_atom": 0.52, "mean_states_per_eV_per_atom_in_ranges_from_the_fermi_level": {"−1.5 to 0 eV": 0.67, "−0.3 to 0 eV": 0.53, "0 to 0.3 eV": 0.54, "0 to 1.5 eV": 0.58}, "shares_at_the_fermi_level_percent": {"Ta 5d": 84, "Si 3p": 2, "Zn 3d": 1, "the rest": 12}, "states_at_the_fermi_level_per_eV_per_atom_of_its_element": {"Ta 5d": 0.66, "Zn 3d": 0.032, "Si 3p": 0.074}}, "ground_state": {"method": "r²SCAN", "program": "our DFT code", "energy_above_hull_meV_per_atom": 12, "magnetic_order": "none"}, "notes_on_the_results": {"notes": ["Within 1.5 eV of the Fermi level the density of states, per eV and atom and averaged over about 0.1 eV, is highest (1.13) at −1.45 eV. Within 1.5 eV of the Fermi level it is lowest (0.31) at −0.55 eV."]}, "run_times": {"this_property": ["Our DFT code, r²SCAN single point with density of states (6 atoms, 9×9×9 k-mesh, 17×17×17 k-mesh for the density of states): 20 s on 16 vCPUs (AMD EPYC)."]}}